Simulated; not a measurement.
{"formula": "Sn3S2Br2", "space_group": "C2/m", "property": "refractive index and optical absorption", "method": {"name": "r²SCAN+rVV10 by independent particles, moved to HSE06's gap, without excitons, local fields, phonons or spin–orbit coupling", "program": "dft", "known_error": "In our tests on 54 crystals with direct gaps over 1.2 eV, it missed the refractive index measured below the gap by 3% on average, while Abbe numbers were about a quarter too high, and absorption near the edge was often only half the measured."}, "notes": ["Local fields would lower the index and the absorption most for light polarised perpendicular to its layers. In our tests on four layered semiconductors, that index less the one within the layers was 0.2 to 0.6 too high, so a large birefringence may be half the real one, and a small one many times too small or of the wrong sign.", "The onsets share the error of HSE06's gap. In our tests on 150 semiconductors to which it gave 1 to 4 eV, HSE06 missed the measured gap by 0.3 eV on average, and was up to about 1 eV too narrow in ionic ones.", "Coordinates of k are in the reciprocal axes of the conventional cell."], "caution": "Some of these results are doubtful; see the notes after them.", "values": {"refractive_index_at_long_wavelengths": 2.93, "electronic_permittivity": 8.58, "refractive_index_at_589_nm": 3.55, "refractive_index_at_589_nm_by_polarisation": {"at 31° from a": 3.31, "along b": 3.48, "at 47° from c": 3.84}, "birefringence_at_long_wavelengths": 0.186, "birefringence_at_589_nm": 0.529, "abbe_number": null, "onset_of_direct_absorption_at_1_per_μm_eV": 1.82, "onset_above_band_gap_eV": 0.47, "onset_of_direct_absorption_at_10_per_μm_eV": 2.47, "direct_absorption_at_589_nm_per_μm": 2.9, "efficiency_of_an_ideal_solar_cell_0.5_μm_thick_by_direct_absorption_percent": 18.4}, "structure": {"cell": {"a": 16.134, "b": 4.07, "c": 6.263, "beta": 105.59}, "sites": [["Sn", "2a", 0, 0, 0], ["Sn", "4i", 0.2487, 0, 0.7671], ["S", "4i", 0.1629, 0, 0.3398], ["Br", "4i", 0.4217, 0, 0.227]], "relaxed_in": "r²SCAN+rVV10", "starting_structure": "a calculated one from the Alexandria database"}, "ground_state": {"method": "r²SCAN+rVV10", "program": "dft", "energy_above_hull_meV_per_atom": 40, "magnetic_order": "none"}, "notes_on_the_results": {"notes": ["Every transition is moved up by 0.32 eV, which makes the least direct gap 1.72 eV, as in HSE06. The band gap in HSE06 is 1.35 eV, and without phonons nothing is absorbed between the two.", "The transition across r²SCAN+rVV10's least direct gap, at a point near k = (0.58, 0, 0.13), is allowed: its Kane energy 2|p|²/m is 1.20 eV, as a mean over polarisations.", "Some polarisation reaches 1 per μm at 1.73 eV, and at 2.17 eV all of them do, a spread of 0.43 eV. The first polarisation lies at 8° from c and the last along b, 90° apart.", "Up to 9 eV, the mean ε₂, smoothed by 0.1 eV, has a peak of 12 at 4.8 eV.", "Light of 589 nm lies above the direct gap, so the index there is the real part of a complex one, which we haven't tested and which can change fast with the wavelength. The mean index rises by 0.5438 from 656 to 486 nm, for an Abbe number of 4.7, which doesn't count, since the crystal absorbs at or near those wavelengths.", "Sunlight (AM1.5G) offers 34.6 mA/cm² above the band gap of 1.35 eV, of which a film 500 nm thick on a mirror, with no reflection at its front, absorbs 19.2 by direct transitions. With only the radiative loss of a perfect absorber with that gap, a film's efficiency would be 18.4%. With so indirect a gap a real film also absorbs with a phonon's help, as silicon does, and could be far more efficient.", "Spin–orbit coupling, which is left out, narrows the least direct gap by 0.06 eV, and may move the onsets by as much.", "The remaining notes are on the crystal's structure and ground state.", "At its size, the gap in r²SCAN+rVV10 is typically 20 to 40% too narrow, by our tests, and can be under half the real one."]}, "run_times": {"this_property": ["HSE06 single point with band energies (7 atoms, 100 k-points, bands at 7 k-points): 24 s on 16 vCPUs (AMD EPYC).", "r²SCAN+rVV10 single point with independent-particle optics (7 atoms, 96 k-points, 48-point k-mesh for the optics, 70 bands, k·p interpolation between the k-points): 52 s on 4 vCPUs (Intel Xeon).", "r²SCAN+rVV10 single point with independent-particle optics (7 atoms, 96 k-points, 1 k-point for the optics, 12 empty bands): 27 s on 4 vCPUs (Intel Xeon).", "Together these used 12 vCPU-minutes."]}}